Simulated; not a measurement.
{"formula": "LuCuS2", "space_group": "Pnma", "property": "orbital make-up of the electronic states", "method": {"name": "r²SCAN, with Löwdin's projections of the states", "program": "our DFT code", "known_error": "In our tests on 61 crystals, our DFT code and VASP agreed within 0.05 eV on a centre and 1 point on a share nine times in ten, but another choice of orbitals often changes a share by 10 to 60% of itself, and typically moves a centre by 0.1 eV, or by 0.3 for an early metal's d and 0.7 for a metal's p."}, "notes": ["Our DFT code projects the states on free atoms' orbitals, made orthogonal by Löwdin's method, and our own script averages over energy, so counts and shares are approximate.", "A shell's centre is the mean energy of the middle 80% of its filled states, over all its element's atoms, and its marks are the means around their 10% and 90% points. Its count includes its share of the bonds, so a formally empty shell has one too.", "Energies are from the valence-band top, and states are counted down to −12 eV, or −17 for Lu 5d and S 3p. A shell may have gaps between its marks, so its centre is a mean and needn't be a level. Weight in a distant band can pull a mark far out, and the centre too.", "The shares of the highest filled and the lowest empty state are means over any states that are degenerate with them. Those within 0.3 eV can differ, since a flatter band nearby can outweigh that state.", "The rest of the states lies in shells that aren't named, such as most elements' outer s, or in no orbital, as between the atoms. Most metals' empty p shells aren't projected on, so their neighbours' counts and shares take in part of that weight.", "The d shell of Lu is wide enough to take in part of the neighbours' states, so its weight in the filled states can be too high.", "r²SCAN puts Lu's filled 4f levels too high, so their centre is too shallow.", "These states are calculated without spin–orbit coupling, which would split Lu 4f.", "The remaining notes are on the crystal's structure and ground state.", "r²SCAN puts Cu's and Ag's filled d levels too high, so such a compound's gap is typically 0.6 to 1.1 eV too narrow, and can close."], "structure": {"cell": {"a": 13.126, "b": 3.876, "c": 6.192}, "sites": [["Lu", "4c", 0.1342, 0.25, -0.001], ["Cu", "4c", 0.4539, 0.25, 0.117], ["S", "4c", 0.2937, 0.25, 0.2626], ["S", "4c", 0.4599, 0.25, 0.7407]], "relaxed_in": "r²SCAN", "starting_structure": "a measured one from the Crystallography Open Database"}, "values": {"filled_shells": {"Lu 5d": {"electrons_per_atom": 1.9, "centre_eV": null, "lower_mark_eV": null, "upper_mark_eV": -1.1}, "Lu 4f": {"electrons_per_atom": 14.0, "centre_eV": -4.68, "lower_mark_eV": -4.8, "upper_mark_eV": -4.5}, "Cu 3d": {"electrons_per_atom": 9.7, "centre_eV": -1.87, "lower_mark_eV": -3.8, "upper_mark_eV": -0.7}, "S 3p": {"electrons_per_atom": 4.8, "centre_eV": -3.42, "lower_mark_eV": -5.4, "upper_mark_eV": -0.9}}, "shares_within_0.3_eV_of_the_valence_band_top_percent": {"S 3p": 52, "Cu 3d": 42, "Lu 5d": 3, "Lu 4f": 1, "the rest": 2}, "shares_within_0.3_eV_of_the_conduction_band_bottom_percent": {"Lu 5d": 65, "S 3p": 9, "Cu 3d": 6, "the rest": 20}, "shares_of_the_highest_filled_state_percent": {"S 3p": 57, "Cu 3d": 41, "Lu 4f": 1, "Lu 5d": 1, "the rest": 1}, "shares_of_the_lowest_empty_state_percent": {"Lu 5d": 65, "S 3p": 7, "Cu 3d": 6, "the rest": 22}}, "ground_state": {"method": "r²SCAN", "program": "our DFT code", "energy_above_hull_meV_per_atom": 0, "magnetic_order": "none"}, "notes_on_the_results": {"notes": ["Part of Lu 5d lies far down, among the s bands, which pull its lower mark down to −13.0 eV, and can pull its centre too, which comes out at −4.63 eV, so neither is given as a value."]}, "run_times": {"this_property": ["Our DFT code, r²SCAN single point with density of states (16 atoms, 84 k-points, 630-point k-mesh for the density of states): 36 s on 16 vCPUs (AMD EPYC)."]}}